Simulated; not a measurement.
{"formula": "Mn2Ga2Ge", "space_group": "C2/m", "property": "relaxed structure and formation energy", "method": {"name": "r²SCAN", "program": "dft", "known_error": "On magnetic metals in our tests, it missed measured formation enthalpies by 0.08 eV per atom and volumes by 2% on average. Its competing phases and elements may have used one too. Put on one zero, their energies agreed within 0.13 meV per atom in nine of ten, but about one magnetic run in fifty ended in another state."}, "notes": ["A learned potential took the relaxation's first steps, and DFT finished it. No distortion of lower symmetry was looked for, except any that an order of spins or orbitals brings, so the crystal may be unstable against one.", "The hull is built from a list of measured and predicted phases of these elements, in the same method. Most of those were relaxed by a learned potential and then loosely by DFT, which in a few left the potential's cell as it was.", "In our tests the cohesive energies of 22 transition metals missed by 0.4 eV per atom on average, and a compound carries its elements' errors in proportion.", "The states at the Fermi level are averaged over about 0.1 eV.", "Our list of phases has no other structure of this formula, so none was compared.", "r²SCAN can give a metal moments that are too large, or that the real one lacks, and can choose the wrong order.", "r²SCAN's large moments on Mn made several metals' volumes over 5% too large in our tests."], "caution": "Some of these results are doubtful; see the notes after them.", "values": {"formation_energy_eV_per_atom": -0.091, "energy_above_hull_meV_per_atom": 97, "cohesive_energy_eV_per_atom": 3.29, "band_gap_eV": 0.0, "states_at_fermi_level_per_eV_per_atom": 0.34, "unenhanced_sommerfeld_coefficient_mJ_per_K2_per_mol_of_atoms": 0.8, "density_g_per_cm3": 6.81, "volume_Å3_per_atom": 15.7, "magnetic_order": "antiferromagnetic", "kind_of_order_is_decided_in_this_method": true, "net_moment_μB_per_formula_unit": 0.0, "dimensions_of_bonding": 3, "is_polar": false, "nearest_neighbours_Å": {"Mn–Ge": 2.48, "Mn–Ga": 2.54}, "neighbours": {"Mn": "3 Ge (2 at 2.48 and 1 at 2.60 Å), 5 Ga at 2.54 to 2.77 Å and 3 Mn (2 at 2.67 and 1 at 2.92 Å)", "Ga": "5 Mn at 2.54 to 2.77 Å, 3 Ga (2 at 2.70 and 1 at 2.84 Å) and 2 Ge at 2.99 Å", "Ge": "6 Mn (4 at 2.48 and 2 at 2.60 Å) and 4 Ga at 2.99 Å"}, "lowest_mixture_of_other_formulas": [{"formula": "MnGa", "space_group": "P4/mmm", "share_of_atoms": 0.8, "formation_energy_eV_per_atom": -0.236, "structure_is_from": "the Materials Project"}, {"formula": "Ge", "share_of_atoms": 0.2}], "energy_above_that_mixture_meV_per_atom": 97}, "structure": {"cell": {"a": 7.674, "b": 4.015, "c": 5.104, "beta": 93.61}, "sites": [["Mn", "4i", 0.3342, 0, 0.1249], ["Ga", "4i", 0.3397, 0, 0.624], ["Ge", "2a", 0, 0, 0]], "relaxed_in": "r²SCAN", "before_relaxation": {"source": "a calculated one from the Alexandria database", "space_group": "P-3m1", "cell": {"a": 4.152, "c": 5.074}, "sites": [["Mn", "2d", "1/3", "2/3", 0.1122], ["Ga", "2d", "1/3", "2/3", 0.6161], ["Ge", "1a", 0, 0, 0]]}}, "notes_on_the_results": {"notes": ["The crystal's relaxation began in space group P-3m1 with 5 atoms in the primitive cell, and didn't keep that symmetry.", "The formation energy is relative to antiferromagnetic δ-Mn (lower in r²SCAN than its usual form), α-Ga and diamond Ge.", "Against the structure on which the magnetic orders were first compared, the lowest one's relaxation strains the crystal by up to 7.8% and shifts atoms by up to 0.06 Å."]}, "run_times": {"relaxation_and_ground_state": ["The learned potential PET-OMat, first guess at the structure, which DFT may not use (5 atoms): 8 s on 4 vCPUs (Intel Xeon).", "r²SCAN single point, 15 runs: from 5 s (10 atoms, 243 k-points, spin-polarised, light settings) to 50 s (10 atoms, 432 k-points, spin-polarised, light settings) on 4 vCPUs, summing to 3.7 min.", "r²SCAN single point, 7 runs (spin-polarised): from 6 s (10 atoms, 400 k-points, light settings) to 42 s (10 atoms, 576 k-points) on 16 vCPUs, summing to 1.8 min.", "r²SCAN single point (10 atoms, 576 k-points, spin-polarised): 3 s on one H100 GPU.", "r²SCAN relaxation, 3 runs (spin-polarised): from 12 s (5 atoms, 486 k-points, 6 steps) to 70 s (10 atoms, 243 k-points, 15 steps) on 4 vCPUs, summing to 2.1 min.", "r²SCAN relaxation, 4 runs (10 atoms, spin-polarised): from 4 s (243 k-points, 2 steps) to 28 s (270 k-points, 10 steps) on 16 vCPUs, summing to 57 s.", "r²SCAN relaxation (10 atoms, 270 k-points, spin-polarised, 7 steps): 4 s on one H100 GPU.", "r²SCAN single point with band energies (10 atoms, 576 k-points, bands at 418 k-points, spin-polarised): 25 s on 16 vCPUs (AMD EPYC).", "Together these used 74 vCPU-minutes and 7 s of an H100."]}}